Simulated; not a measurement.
{"formula": "C9H6FNO2", "space_group": "P2_1/c", "property": "orbital make-up of the electronic states", "method": {"name": "r²SCAN+rVV10, with Löwdin's projections of the states", "program": "our DFT code", "known_error": "In our tests on 61 crystals, our DFT code and VASP agreed within 0.05 eV on a centre and 1 point on a share nine times in ten, but another choice of orbitals often changes a share by 10 to 60% of itself, and typically moves a centre by 0.1 eV, or by 0.3 for an early metal's d and 0.7 for a metal's p."}, "notes": ["Our DFT code projects the states on free atoms' orbitals, made orthogonal by Löwdin's method, and our own script averages over energy, so counts and shares are approximate.", "A shell's centre is the mean energy of the middle 80% of its filled states, over all its element's atoms, and its marks are the means around their 10% and 90% points. Its count includes its share of the bonds, so a formally empty shell has one too.", "Energies are from the valence-band top, and states are counted down to −12 eV. A shell may have gaps between its marks, so its centre is a mean and needn't be a level. Weight in a distant band can pull a mark far out, and the centre too.", "The shares of the highest filled and the lowest empty state are means over any states that are degenerate with them. Those within 0.3 eV can differ, since a flatter band nearby can outweigh that state.", "The rest of the states lies in shells that aren't named, such as most elements' outer s, or in no orbital, as between the atoms.", "The remaining notes are on the crystal's structure and ground state.", "In a crystal of molecules, the gap in r²SCAN+rVV10 was typically 35 to 45% narrower than by G₀W₀ in our tests."], "caution": "Some of these results are doubtful; see the notes after them.", "structure": {"cell": {"a": 4.297, "b": 10.705, "c": 15.802, "beta": 98.39}, "sites": [["C", "4e", 0.0051, 0.0291, 0.2079], ["C", "4e", 0.0743, 0.6223, 0.4355], ["C", "4e", 0.1389, 0.5335, 0.3759], ["C", "4e", 0.15, 0.2131, 0.0891], ["C", "4e", 0.2351, 0.1195, 0.2331], ["C", "4e", 0.3015, 0.2099, 0.173], ["C", "4e", 0.3867, 0.7521, 0.2046], ["C", "4e", 0.4366, 0.1483, 0.3115], ["C", "4e", 0.4654, 0.0826, 0.3912], ["H", "4e", 0.0656, 0.0398, 0.7485], ["H", "4e", 0.2053, 0.2168, 0.5442], ["H", "4e", 0.204, 0.6195, 0.4994], ["H", "4e", 0.2079, 0.6995, 0.662], ["H", "4e", 0.3363, 0.5831, -0.0086], ["H", "4e", 0.3713, 0.64, 0.8161], ["O", "4e", 0.3204, 0.5168, 0.9003], ["O", "4e", 0.3426, 0.6337, 0.0455], ["N", "4e", 0.4675, 0.7117, 0.7863], ["F", "4e", 0.3597, 0.0539, 0.9024]], "relaxed_in": "r²SCAN+rVV10", "starting_structure": "a measured one from the Crystallography Open Database"}, "values": {"filled_shells": {"C 2p": {"electrons_per_atom": 2.6, "centre_eV": -5.22, "lower_mark_eV": -9.7, "upper_mark_eV": -0.8}, "H 1s": {"electrons_per_atom": 0.6, "centre_eV": -6.9, "lower_mark_eV": -10.6, "upper_mark_eV": -3.9}, "O 2p": {"electrons_per_atom": 4.6, "centre_eV": -4.65, "lower_mark_eV": -8.8, "upper_mark_eV": -2.0}, "N 2p": {"electrons_per_atom": 3.5, "centre_eV": -6.34, "lower_mark_eV": -10.8, "upper_mark_eV": -1.5}, "F 2p": {"electrons_per_atom": 5.3, "centre_eV": -5.94, "lower_mark_eV": -9.1, "upper_mark_eV": -3.2}}, "shares_within_0.3_eV_of_the_valence_band_top_percent": {"C 2p": 84, "N 2p": 7, "F 2p": 5, "O 2p": 3, "the rest": 1}, "shares_within_0.3_eV_of_the_conduction_band_bottom_percent": {"C 2p": 72, "O 2p": 14, "N 2p": 8, "F 2p": 1, "H 1s": 1, "the rest": 4}, "shares_of_the_highest_filled_state_percent": {"C 2p": 87, "F 2p": 7, "N 2p": 6, "the rest": 1}, "shares_of_the_lowest_empty_state_percent": {"C 2p": 76, "N 2p": 10, "O 2p": 9, "the rest": 4}}, "ground_state": {"method": "r²SCAN+rVV10", "program": "our DFT code", "energy_above_hull_meV_per_atom": 229, "magnetic_order": "none"}, "notes_on_the_results": {"notes": ["What a shell has below the lowest energy that is counted, as in the 2s bands of N, O and F, is left out, so its count can be short. That limit may run through a band here, so the marks and centres of H 1s and N 2p may depend on it.", "The remaining notes are on the crystal's structure and ground state.", "Its volume ends 8% smaller than in the measured structure from which it began. The calculation leaves out thermal and zero-point expansion."]}, "run_times": {"this_property": ["Our DFT code, r²SCAN+rVV10 single point with density of states (76 atoms, 54 k-points, 312-point k-mesh for the density of states): 3.2 min on 16 vCPUs (Intel Xeon)."]}}